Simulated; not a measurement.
{"formula": "Mg1.762Ni0.238Si", "space_group": "Fm-3m", "property": "random alloy", "of": {"alloy": "(Mg1-xNix)2Si", "x": 0.119}, "method": {"name": "r²SCAN on a special quasirandom cell of 63 atoms, at 0 K and without the entropy of mixing", "program": "The DFT code, and icet 4.0 for the arrangement", "known_error": "We have no test on such alloys, and in our tests on eight alloys of two metals, the mixing energy missed the measured or fitted one by 17 meV per atom on average, and by 48 in Cu–Au."}, "notes": ["In our tests on metals, r²SCAN made strong magnets' moments 14% too large on average, and gave moments to many that have no magnetic order, which can also shift a mixing energy.", "The distances are means over each shared site's 4 nearest atoms in the structure that is given, and leave out any bond that the cell has formed since.", "The formation energy is relative to hcp Mg, ferromagnetic fcc Ni and diamond Si."], "caution": "Some of these results are doubtful; see the notes after them.", "values": {"mixing_energy_meV_per_atom": 108.5, "interaction_parameter_eV_per_shared_site": 1.552, "formation_energy_eV_per_atom": -0.116, "net_spin_moment_μB_per_atom": 0.02, "mean_sizes_of_spin_moments_in_atomic_spheres_μB": {"Ni": 0.14}, "density_g_per_cm3": 2.35, "volume_Å3_per_atom": 19.99, "volume_above_vegards_law_percent": 0.2, "mean_lengths_of_the_given_structures_bonds_Å": {"Mg–Si": 2.73, "Ni–Si": 2.51}}, "structure": {"cell": {"a": 6.215}, "sites": [[{"Mg": 0.881, "Ni": 0.119}, "8c", 0.25, 0.25, 0.25], ["Si", "4a", 0, 0, 0]], "relaxed_in": "r²SCAN", "starting_structure": "one between the relaxed Mg2Si and Ni2Si, both begun in the structure of Mg2Si, which is a measured one from the Crystallography Open Database"}, "ground_state": {"method": "r²SCAN", "program": "dft", "energy_above_hull_meV_per_atom": 141}, "notes_on_the_results": {"notes": ["The cell didn't keep the structure that is given, since its atoms moved up to 1.0 Å from their sites, so its values are those of a distorted form.", "The cell has no gap in r²SCAN, so HSE06 wasn't run.", "Among measured and predicted phases the hull is of Mg2Si (Fm-3m) and MgNiSi (Pnma), and lies 32 meV per atom below the end members in this structure, from which the mixing energy is taken.", "The mixing energy takes the end members on the cell's own k-points, and would be 108.2 meV per atom with them on their usual meshes. In our tests on small cells of metals, the k-points left errors of up to 4 meV per atom in the mixing energy.", "Neither end member was found to have moments, and the cell was started with parallel spins on Ni. Another cell, which was started without spin, gave a mixing energy of 108.8 meV per atom, at x = 0.119. No other start was tried, so a lower state may exist.", "One atom has most of the cell's spin, so the net moment is an isolated impurity's, and tells of no order.", "The structure is the supercell's average, in Mg2Si's symmetry, and the atoms lie up to 0.96 Å from its sites. A learned potential took the relaxation's first steps, and DFT finished it."]}, "run_times": {"this_property": ["r²SCAN single point, 2 runs (3 atoms): 4 s (5×5×5 k-mesh, spin-polarised) and 4 s (9×9×9 k-mesh) on 4 vCPUs (Intel Xeon).", "r²SCAN relaxation (3 atoms, 7×7×7 k-mesh, 4 steps): 5 s on 4 vCPUs (Intel Xeon).", "r²SCAN single point with band energies, 4 runs (3 atoms, 7×7×7 k-mesh): from 2 s (bands at 8 k-points) to 6 s (bands at 17 k-points) on 4 vCPUs (Intel Xeon), summing to 16 s.", "The learned potential PET-OMat, first guess at the structure, which DFT may not use (3 atoms): 8 s on 4 vCPUs (AMD EPYC).", "r²SCAN single point, 7 runs (3 atoms): from 3 s (1,024 k-points, light settings) to 27 s (1,680 k-points) on 4 vCPUs, summing to 71 s.", "r²SCAN single point, 2 runs (63 atoms, 80 k-points): 1.9 min and 4.1 min (spin-polarised) on 16 vCPUs (Intel Xeon).", "r²SCAN relaxation, 5 runs (3 atoms): from 3 s (7×7×7 k-mesh, 2 steps) to 10 s (18×18×18 k-mesh, 5 steps) on 4 vCPUs (Intel Xeon), summing to 30 s.", "r²SCAN relaxation, 2 runs (63 atoms, 48 k-points, 5 steps): 1.8 min and 7.1 min (spin-polarised) on 16 vCPUs (Intel Xeon).", "r²SCAN single point with band energies (3 atoms, 11×11×11 k-mesh, bands at 199 k-points): 5 s on 4 vCPUs (Intel Xeon).", "The learned potential PET-OMat, relaxations of the shaken end members, with the choice of their supercell (63 atoms): 19 s on 4 vCPUs (Intel Xeon).", "icet and the learned potential PET-OMat, search for a special quasirandom structure, and its relaxation to start DFT from (63 atoms): 29 s on 4 vCPUs (Intel Xeon).", "Together these used 4.2 vCPU-hours.", "Its runs, timed or not, include those on its pure end members."]}}